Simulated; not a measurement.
{"formula": "BaSi2O5", "space_group": "C2/c", "property": "point defect", "of": {"defect": "interstitial H"}, "method": {"name": "DD-RSH-CAM supercell at one k-point, with the atoms held where r²SCAN left them after a search in PBEsol, and corrected for its size", "program": "VASP 6.6.1, with our DFT code for the band gap and the permittivities, and pydefect 0.10.1 for the correction", "known_error": "Hydrogen's levels were 0.13 eV from measured ones on average in eight semiconductors, though in wide gaps it came out deep where a shallow state is also seen."}, "notes": ["Charges from +1 to −1 were calculated, in a supercell of 96 atoms whose images lie 9.3 Å apart. There, at one mean-value k-point, away from Γ, VASP relaxed eleven defect structures with PBEsol, and then, with r²SCAN, the best at each charge that the defect held. A relaxation stops, often at its first step in the second functional, once it is predicted to gain under 4 meV more in the first or 8 meV in the second, and that gain is counted. One that runs out of steps may have up to 50 meV left. The size correction (after Kumagai and Oba) uses a static permittivity of 6.7 to 9.2 by axis.", "Only its likeliest places were calculated, so a lower one may have been missed. Only the nearest neighbours are listed, so longer bonds may be left out.", "In our tests on nine oxides of Zn, Cd or main-group metals, DD-RSH-CAM's gap was always wider than the measured one, by 0.7 eV on average. So this gap may be too wide, and levels may lie nearer one edge or both than is given.", "The remaining notes are on the crystal's structure and ground state.", "The gap in r²SCAN is typically 20 to 30% too narrow, by our tests."], "caution": "Some of these results are doubtful; see the notes after them.", "structure": {"cell": {"a": 23.231, "b": 4.657, "c": 13.655, "beta": 97.53}, "sites": [["Ba", "4a", 0, 0, 0], ["Ba", "8f", 0.1638, 0.4523, 0.4362], ["Si", "8f", 0.0664, 0.1069, 0.7711], ["Si", "8f", 0.1022, 0.4116, 0.1504], ["Si", "8f", 0.237, 0.3758, 0.1795], ["O", "4e", 0, 0.77, 0.25], ["O", "8f", 0.0705, 0.4665, 0.5498], ["O", "8f", 0.0693, 0.1217, 0.1807], ["O", "8f", 0.0864, 0.0064, 0.3789], ["O", "8f", 0.1077, 0.3792, 0.7476], ["O", "8f", 0.1687, 0.322, 0.1355], ["O", "8f", 0.2297, 0.0072, 0.9061], ["O", "8f", 0.2369, 0.4354, 0.7806]], "relaxed_in": "r²SCAN", "starting_structure": "a measured one from the Crystallography Open Database"}, "values": {"host_band_gap_eV": 9.13, "stable_charges": [1, -1], "transition_levels": [{"charges": "+1/-1", "above_valence_band_eV": 6.4, "below_conduction_band_eV": 2.73}]}, "ground_state": {"method": "r²SCAN", "program": "our DFT code", "energy_above_hull_meV_per_atom": 0, "magnetic_order": "none"}, "notes_on_the_results": {"notes": ["VASP then ran DD-RSH-CAM on three of the defect's structures and on the perfect cell, with the atoms held. Those are the states that were stable in r²SCAN or might become so, and the hybrid hasn't tested any other charge. The valence-band top is the perfect cell's highest level, moved by r²SCAN's step from its k-point to the true top, and the gap of 9.1 eV is DD-RSH-CAM's by our DFT code. DD-RSH-CAM's share of exact exchange falls from 100% at short range to 38% at long range, which is the inverse of the crystal's electronic permittivity, and is half way between at 0.4 Å.", "As the Fermi level rises through the gap, the defect's charge goes from +1 to −1. (+1/−1) lies 6.40 eV above the valence-band top and 2.73 eV below the conduction-band bottom. It takes more than one electron at once (negative U), and there the charge 0 lies 1.11 eV higher.", "Counting from the valence-band top, the study from r²SCAN's energies, in HSE06's gap of 6.6 eV, has (+1/−1) at 4.40 eV. That puts (+1/−1) 2.18 eV below HSE06's conduction-band bottom.", "At a charge of +1, it has 1 O at 1.05 Å. At a charge of −1, it has 1 Si at 1.61 Å.", "Another form of this crystal is 5 meV per atom lower, so this one may be unstable to a distortion that this supercell can't hold."]}, "run_times": {"this_property": ["Our DFT code, r²SCAN DFPT permittivity and Born charges with their ground state (48 atoms, 15 k-points, further k-points of its own for the field's response): 22 s on 16 vCPUs (AMD EPYC 9R05).", "Our DFT code, RPA@r²SCAN dielectric matrix at one q-point with its ground state (48 atoms, 3 k-points, 3,055 empty bands, 100 eV screening cutoff): 7.0 min on 16 vCPUs (AMD EPYC).", "Our DFT code, DD-RSH-CAM single point (48 atoms, 10 k-points): 3.5 min on 32 vCPUs (AMD EPYC).", "Our DFT code, r²SCAN single point (48 atoms, 15 k-points): 13 s on 16 vCPUs (AMD EPYC).", "Our DFT code, HSE06 single point (48 atoms, 10 k-points): 2.6 min on 32 vCPUs (AMD EPYC).", "Our DFT code, r²SCAN single point with band energies (48 atoms, 48 k-points, bands at 4 k-points): 21 s on 16 vCPUs (AMD EPYC).", "Our DFT code, r²SCAN DFPT Γ-point phonons, permittivity and Born charges with their ground state (48 atoms, 15 k-points, further k-points of its own for the field's response): 2.3 min on 16 vCPUs (AMD EPYC).", "pydefect, finite-size charge corrections, 13 runs: 2 to 4 s each on 4 vCPUs, summing to 34 s.", "Its runs, timed or not, include those on the perfect crystal, and the semilocal search for the defect's structures."]}}